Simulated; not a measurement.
{"formula": "Nb5Zn", "space_group": "P4/mmm", "property": "electric field gradients and quadrupole couplings", "method": {"name": "r²SCAN", "program": "dft", "known_error": "In our tests on 74 crystals, 83 quadrupole couplings of various elements lay typically 10% from the measured ones, and within 25% four times in five, though small ones can be far off."}, "notes": ["The gradients are for atoms at rest. Vzz is the tensor's principal value of largest size. A coupling is the size of eQVzz/h, for the isotope's tabulated quadrupole moment Q (Stone, IAEA, INDC(NDS)-0833, 2021). A site's number counts its element's sites in the structure's order."], "caution": "Some of these results are doubtful; see the notes after them.", "values": {"sites": {"Nb1": {"Vzz_1e21_V_per_m2": 0.06, "asymmetry": 0.0, "Vzz_axis": "along c (towards a neighbouring Nb)", "isotope": "93Nb", "quadrupole_coupling_size_MHz": 0.444, "highest_NQR_line_MHz": 0.074}, "Nb2": {"Vzz_1e21_V_per_m2": 5.32, "asymmetry": 0.0, "Vzz_axis": "along c (towards a neighbouring Nb)", "isotope": "93Nb", "quadrupole_coupling_size_MHz": 41.2, "highest_NQR_line_MHz": 6.86}, "Nb3": {"Vzz_1e21_V_per_m2": 1.21, "asymmetry": 0.0, "Vzz_axis": "along c (towards a neighbouring Zn)", "isotope": "93Nb", "quadrupole_coupling_size_MHz": 9.37, "highest_NQR_line_MHz": 1.56}, "Zn": {"Vzz_1e21_V_per_m2": -1.16, "asymmetry": 0.0, "isotope": "67Zn", "quadrupole_coupling_size_MHz": 3.42, "highest_NQR_line_MHz": 1.03}}}, "structure": {"cell": {"a": 3.359, "c": 9.214}, "sites": [["Nb", "1a", 0, 0, 0], ["Nb", "2g", 0, 0, 0.3434], ["Nb", "2h", 0.5, 0.5, 0.1763], ["Zn", "1d", 0.5, 0.5, 0.5]], "relaxed_in": "r²SCAN", "starting_structure": "a calculated one from the Alexandria database"}, "ground_state": {"method": "r²SCAN", "program": "dft", "energy_above_hull_meV_per_atom": 31, "magnetic_order": "none"}, "notes_on_the_results": {"notes": ["At Nb1, a coarser mesh of k-points changes the gradient by 23%.", "By Löwdin's projections, Nb1's d orbitals hold 4.35 electrons, and dxy + dx²−y² − (dxz + dyz)/2 − dz² is +0.04, with z along the axis of Vzz; Nb2's d orbitals hold 4.54 electrons, and dxy + dx²−y² − (dxz + dyz)/2 − dz² is −0.03, with z along the axis of Vzz; Nb3's d orbitals hold 4.38 electrons, and dxy + dx²−y² − (dxz + dyz)/2 − dz² is −0.02, with z along the axis of Vzz. These counts move charge from anions to cations, so they compare only between sites with like neighbours, and to about 0.03 electron. A positive imbalance makes Vzz more positive, but uneven p orbitals, which aren't counted, often outweigh it.", "At Zn, a coarser mesh of k-points may change the gradient by up to a quarter, or by 0.04 × 10²¹ V/m² where it is small."]}, "run_times": {"this_property": ["r²SCAN single point with electric field gradients (6 atoms, 3,888 k-points): 12 s on 16 vCPUs (AMD EPYC).", "r²SCAN single point with electric field gradients (6 atoms, 1,800 k-points): 13 s on 4 vCPUs (AMD EPYC).", "r²SCAN single point (6 atoms, 864 k-points): 13 s on 4 vCPUs (AMD EPYC).", "Together these used 4.9 vCPU-minutes."]}}